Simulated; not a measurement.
{"formula": "KLa(SO4)2·H2O", "space_group": "P3_221", "property": "orbital make-up of the electronic states", "method": {"name": "r²SCAN, with Löwdin's projections of the states", "program": "our DFT code", "known_error": "In our tests on 61 crystals, our DFT code and VASP agreed within 0.05 eV on a centre and 1 point on a share nine times in ten, but another choice of orbitals often changes a share by 10 to 60% of itself, and typically moves a centre by 0.1 eV, or by 0.3 for an early metal's d and 0.7 for a metal's p."}, "notes": ["Our DFT code projects the states on free atoms' orbitals, made orthogonal by Löwdin's method, and our own script averages over energy, so counts and shares are approximate.", "A shell's centre is the mean energy of the middle 80% of its filled states, over all its element's atoms, and its marks are the means around their 10% and 90% points. Its count includes its share of the bonds, so a formally empty shell has one too.", "What a shell has below the lowest energy that is counted, as in the 2s bands of N, O and F, is left out, so its count can be short.", "Energies are from the valence-band top, and states are counted down to −12 eV, or −17 for K 3p. A shell may have gaps between its marks, so its centre is a mean and needn't be a level. Weight in a distant band can pull a mark far out, and the centre too.", "The shares of the highest filled and the lowest empty state are means over any states that are degenerate with them. Those within 0.3 eV can differ, since a flatter band nearby can outweigh that state.", "The rest of the states lies in shells that aren't named, such as most elements' outer s, or in no orbital, as between the atoms. Most metals' empty p shells aren't projected on, so their neighbours' counts and shares take in part of that weight.", "The d shell of La is wide enough to take in part of the neighbours' states, so its weight in the filled states can be too high.", "The f shell of La is empty in the free atom, so its count is mixed in from other states, and its weight in the filled states depends much on the projection.", "r²SCAN puts the empty f levels of La too low, so their share of the lowest empty states can be too high.", "The remaining notes are on the crystal's structure and ground state.", "The gap in r²SCAN is typically 20 to 30% too narrow, by our tests."], "structure": {"cell": {"a": 7.206, "c": 13.243}, "sites": [["K", "3a", 0.4488, 0, "2/3"], ["La", "3b", 0.4364, 0, "1/6"], ["H", "6c", 0.041, 0.955, 0.4576], ["S", "6c", 0.0043, 0.4418, 0.592], ["O", "3b", 0.0819, 0, "1/6"], ["O", "6c", 0.1143, 0.6239, 0.6631], ["O", "6c", 0.1197, 0.3689, 0.0102], ["O", "6c", 0.1376, 0.6132, 0.143], ["O", "6c", 0.1601, 0.4138, 0.5305]], "relaxed_in": "r²SCAN", "starting_structure": "a calculated one from the Materials Project"}, "values": {"filled_shells": {"K 3p": {"electrons_per_atom": 6.0, "centre_eV": -10.24, "lower_mark_eV": -10.3, "upper_mark_eV": -9.8}, "La 5d": {"electrons_per_atom": 1.0, "centre_eV": -3.68, "lower_mark_eV": -7.2, "upper_mark_eV": -0.6}, "La 4f": {"electrons_per_atom": 0.2, "centre_eV": -2.2, "lower_mark_eV": -6.1, "upper_mark_eV": -0.3}, "H 1s": {"electrons_per_atom": 0.3, "centre_eV": -6.73, "lower_mark_eV": -7.2, "upper_mark_eV": -4.0}, "S 3p": {"electrons_per_atom": 1.2, "centre_eV": -5.81, "lower_mark_eV": -6.1, "upper_mark_eV": -4.4}, "O 2p": {"electrons_per_atom": 4.9, "centre_eV": -2.62, "lower_mark_eV": -6.4, "upper_mark_eV": -0.2}}, "shares_within_0.3_eV_of_the_valence_band_top_percent": {"O 2p": 98, "the rest": 1}, "shares_within_0.3_eV_of_the_conduction_band_bottom_percent": {"La 4f": 97, "La 5d": 1, "O 2p": 1, "the rest": 1}, "shares_of_the_highest_filled_state_percent": {"O 2p": 99, "the rest": 1}, "shares_of_the_lowest_empty_state_percent": {"La 4f": 97, "La 5d": 1, "the rest": 1}}, "ground_state": {"method": "r²SCAN", "program": "our DFT code", "energy_above_hull_meV_per_atom": 8, "magnetic_order": "none"}, "notes_on_the_results": {"notes": ["The highest energy at which K 3p holds most of the states is −10.16 eV, and the next band begins 1.35 eV above that."]}, "run_times": {"this_property": ["Our DFT code, r²SCAN single point with density of states (45 atoms, 48 k-points, 405-point k-mesh for the density of states): 97 s on 16 vCPUs (AMD EPYC)."]}}